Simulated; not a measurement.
{"formula": "ScRuCuIn", "space_group": "Pmmm", "property": "plasma frequency and Fermi velocity", "method": {"name": "r²SCAN", "program": "The DFT code and BoltzTraP2 26.3.1", "known_error": "In our tests on 28 metals, its plasma frequencies missed the measured ones by 13% in the median and were mostly too high, most of all in the magnets Fe and FeSn, at 1.7 and 2.6 times the measured."}, "notes": ["BoltzTraP2 interpolated the bands from 498 irreducible k-points. The sums over the Fermi surface are at 300 K, without spin–orbit coupling. The plasma frequency is Drude's, unscreened. All electrons are taken to have one mean free path λ, which isn't calculated. Correlations that make electrons heavier are left out."], "values": {"plasma_frequency_eV": 5.19, "rms_fermi_velocity_1e5_m_per_s": 5.78, "resistivity_times_mean_free_path_1e-16_ohm_m2": 11.2, "lowest_plasma_frequency_eV": 4.57, "highest_plasma_frequency_eV": 5.54, "resistivity_times_mean_free_path_along_best_axis_1e-16_ohm_m2": 10.3, "resistivity_times_mean_free_path_along_worst_axis_1e-16_ohm_m2": 13.5}, "structure": {"cell": {"a": 3.347, "b": 4.273, "c": 4.554}, "sites": [["Sc", "1a", 0, 0, 0], ["Ru", "1f", 0.5, 0.5, 0], ["Cu", "1d", 0.5, 0, 0.5], ["In", "1g", 0, 0.5, 0.5]], "relaxed_in": "r²SCAN", "starting_structure": "a calculated one from the Alexandria database"}, "ground_state": {"method": "r²SCAN", "program": "dft", "energy_above_hull_meV_per_atom": 67, "magnetic_order": "none"}, "notes_on_the_results": {"notes": ["The plasma frequency is 5.54 eV along c, 5.41 along b and 4.57 along a, with a root mean square of 5.19. On their own k-mesh, these sums have 0.50 states per eV and atom at the Fermi level.", "The resistivity times λ is 10.3 × 10⁻¹⁶ Ω m² along b, 10.4 along c and 13.5 along a, with a harmonic mean of 11.2."]}, "run_times": {"this_property": ["r²SCAN single point with band energies, 3 runs (4 atoms, 672 k-points): from 13 s (bands at 200 k-points) to 14 s (bands at 320 k-points) on 4 vCPUs (Intel Xeon), summing to 41 s.", "BoltzTraP2, band interpolation and Boltzmann transport, 2 runs (4 atoms, 3 bands): 5 s (200 irreducible k-points) and 5 s (498 irreducible k-points) on 4 vCPUs (AMD EPYC).", "Together these used 3.4 vCPU-minutes."]}}